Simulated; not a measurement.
{"fragment": "CH3C(CH)NC(CH2)NC(CH2)CH2", "formula": "C8H10N2", "face": "η₂-CuAl(001)", "about": "Part of a network of reactions for the thermal atomic layer deposition of CuAl on itself. The slab was cut from the crystal at rev-vdW-DF2's lattice (a = 12.064, b = 4.085, c = 6.914 Å), and is 11.3 Å thick, with its lowest 70% of atoms held and Al and Cu outermost. That cell is monoclinic, with β = 124.9°. In rev-vdW-DF2 it had the lowest surface energy of 43 endings of 6 low-index faces that aren't polar, each in its smallest cell, at chemical potentials midway between those of the film's equilibria with its two neighbouring solids. In rev-vdW-DF2's tests of this slab with Cl, CO and an adatom, a finer k-mesh than the energies' moved an energy of adsorption by up to 0.02 eV (1.6%), a wider cell (where the site was the same) by 0.01 eV (1.1%), and more held layers by 0.05 eV (3.6%), where the percentages are of those energies' mean size. The film is taken to be this form of the crystal, though it may grow in another, or be amorphous.", "method": "Plane-wave PAW DFT. rev-vdW-DF2 made the structures and vibrations, from starts that learned potentials proposed, and r²SCAN+rVV10, optB88-vdW and RPBE are single points on those structures. optB88-vdW is close kin to rev-vdW-DF2, so their agreement shows little, and RPBE has no dispersion, so it binds large fragments too weakly. A star marks what is adsorbed. Each fragment is alone in its cell on a clean face, where a film that grows is crowded and rough. Energies are electronic, with no zero-point energy unless they say so. The slab is Al72Cu66, with its lowest 96 atoms held, in a cell of 1.48 nm² by 30 Å, with a dipole correction. Its k-mesh is 2×2 shifted for structures and 3×3 shifted for energies, which are extrapolated from a Gaussian smearing of 0.2 eV. Each energy had a search for lower electronic states. rev-vdW-DF2's also tested for a magnet, and the other methods have spin only where it found one. Free molecules and solids were relaxed in rev-vdW-DF2 too, in cells and meshes of their own, and each method has one cutoff for them and the slab. Atoms count as bonded within 1.22 times the sum of their covalent radii plus 0.1 Å, and hollows of different stacking aren't told apart. Wavenumbers are with the slab held still, so by the reduced mass the stretch of a bond to one of its atoms is too low, by up to about half where that atom is much the lighter.", "search": "The learned potential PET-MAD relaxed 112 starts, which were made by docking it at random sites. It then tried 96 changes to the lowest. Another learned potential relaxed 144 more starts. DFT relaxed 4 of the proposed structures.", "known_errors": ["Against 9 binding energies of H, O and small molecules on Ru, Rh and Ir, derived from measurements, the mean absolute error was 0.33 eV (29% of the mean size) in rev-vdW-DF2, 0.49 (43%) in r²SCAN+rVV10, 0.33 (29%) in optB88-vdW and 0.29 (25%) in RPBE. In rev-vdW-DF2, all of them were too strong. RPBE's error is mostly that of NH₃ and two alkanes, which it binds too weakly or not at all. In rev-vdW-DF2, 7 differences between them of over 0.2 eV (0.61 on average) were 25% off, and 100% had the right sign. So rev-vdW-DF2 missed our pass mark (0.2 eV and 25%, with differences under 50% off and 85% right in sign). Trends between faces are barely tested. No measured case had a halogen, a precursor or a large ligand, or was on Mo or a compound.", "A random 75 early fragments were searched again, about three times as hard and from another seed. In rev-vdW-DF2 that found a state over 0.1 eV lower (3% of a mean formation energy) in 6 of them, by at most 0.8 eV. The larger ones among them had had about 50 to 65 starts on PET-MAD, where later ones have 112."], "first_starts_that_became_something_else_on_PET-MAD": {"cyclo[C(CH2)CH2CHC(CH3)NC(CH2)N]*": 3, "cyclo[C(CH2)CH2N(C(CH)(CH3))C(CH2)N]*": 2, "cyclo[C(CH2)2CHC(CH3)NC(CH2)N]*": 1, "cyclo[C(CH3)CH2CHC(NC(CH2)2)N]*": 1, "others": 7}, "formation_energy_eV": {"reaction": "8 CH4(g) + 2 NH3(g) → CH3C(CH)NC(CH2)NC(CH2)CH2* + 14 H2(g)", "rev-vdW-DF2": 7.85, "r²SCAN+rVV10": 9.04, "optB88-vdW": 7.54, "RPBE": 11.05, "range": "3.51 eV, 40% of their mean size (1.50 eV without RPBE)", "signs": "agree"}, "in_rev-vdW-DF2": {"bonded": "C to 1 Al and 1 Cu; N to 1 Al (×2); C to 1 Al; C to 1 Cu", "bonds_to_the_slab_Å": {"C1–Cu(s)": [2.05], "C1–Al(s)": [2.07], "N8–Al(s)": [1.94], "N13–Al(s)": [1.98], "C15–Al(s)": [2.05], "C18–Cu(s)": [2.26]}, "own_bonds_Å": {"C1–C3": 1.41, "C3–C4": 1.51, "C3–N8": 1.36, "N8–C9": 1.4, "C9–C10": 1.36, "C9–N13": 1.42, "N13–C14": 1.38, "C14–C15": 1.46, "C14–C18": 1.43}, "bader_charge_e": -2.57, "bader_charges_e": {"C1": -0.74, "C3": 0.45, "C4": 0.02, "N8": -1.39, "C9": 0.68, "C10": -0.07, "N13": -1.37, "C14": 0.4, "C15": -0.56, "C18": -0.19}, "work_function_eV": {"clean": 4.1, "with_it": 3.79}, "d_band_centre_of_the_bonded_atoms_when_clean_eV": -3.42, "largest_move_of_a_slab_atom_Å": 0.53, "poses_and_their_eV_above_it_on_the_structures_mesh": [["C to 1 Al and 1 Cu; N to 1 Al (×2); C to 1 Al; C to 1 Cu", 0.0], ["C to 1 Al and 1 Cu; N to 1 Al (×2); C to 1 Cu; C to 1 Al", 0.0], ["C to 1 Al and 1 Cu; N to 1 Al (×2); C to 1 Al (×2); C to 1 Cu", 0.07]], "structure_Å": "C1 0.00 0.00 1.67; H2 0.71 -0.44 2.39; C3 -1.09 0.62 2.33; C4 -1.32 0.29 3.78; H5 -0.35 0.10 4.27; H6 -1.84 1.10 4.31; H7 -1.93 -0.62 3.90; N8 -1.86 1.55 1.71; C9 -3.10 2.01 2.18; C10 -4.06 1.21 2.71; H11 -4.99 1.63 3.06; H12 -3.89 0.14 2.86; N13 -3.45 3.35 1.85; C14 -2.63 4.41 2.16; C15 -3.23 5.73 2.06; H16 -2.73 6.47 2.70; H17 -4.32 5.74 2.21; C18 -1.21 4.34 2.31; H19 -0.76 5.22 2.79; H20 -0.74 3.41 2.60; Cu(s) 0.80 0.91 0.02; Al(s) -0.03 -1.44 0.18; Al(s) -1.29 2.31 0.02; Al(s) -4.64 3.38 0.26; Al(s) -2.71 6.27 0.16; Cu(s) -0.56 4.71 0.18"}, "run_times": ["a search for a fragment's poses with the learned potential PET-MAD (158 atoms): 1,342 s on 16 vCPUs (AMD EPYC).", "relaxations with a learned potential, and not DFT (158 atoms): 73 s on one shared H100.", "rev-vdW-DF2 relaxation of a slab, 5 runs (138 to 158 atoms): 83 to 704 s each on 16 vCPUs (AMD EPYC, Intel Xeon).", "rev-vdW-DF2 single point on a slab, with a search for lower electronic states, 4 runs (138 to 158 atoms): 58 to 1,476 s each on 16 vCPUs (AMD EPYC, Intel Xeon).", "r²SCAN+rVV10 single point on a slab, with a search for lower electronic states, 2 runs (138 to 158 atoms): 311 to 896 s each on 16 vCPUs (AMD EPYC, Intel Xeon).", "optB88-vdW single point on a slab, with a search for lower electronic states, 2 runs (138 to 158 atoms): 106 to 238 s each on 16 vCPUs (AMD EPYC, Intel Xeon).", "RPBE single point on a slab, with a search for lower electronic states, 2 runs (138 to 158 atoms): 166 to 273 s each on 16 vCPUs (Intel Xeon).", "rev-vdW-DF2 force constants of an adsorbate by finite differences in the DFT code, 4 runs (158 atoms): 974 to 1,473 s each on 16 vCPUs (AMD EPYC, Intel Xeon)."]}